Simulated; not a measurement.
{"fragment": "Mo(CH3)F5", "formula": "MoCH3F5", "face": "Mo(321)", "about": "Part of a network of reactions for the thermal atomic layer deposition of Mo on itself. The slab was cut from the crystal at rev-vdW-DF2's lattice (a = 3.149 Å), and is 8.2 Å thick, with its lowest 45% of atoms held. It has narrow (110) terraces, between close-packed steps. In rev-vdW-DF2's tests of this slab with Cl, CO and an adatom, a finer k-mesh than the energies' moved an energy of adsorption by up to 0.02 eV (0.9%), a wider cell (where the site was the same) by 0.010 eV (0.5%), and more held layers by 0.007 eV (0.4%), where the percentages are of those energies' mean size.", "method": "Plane-wave PAW DFT. rev-vdW-DF2 made the structures and vibrations, from starts that learned potentials proposed, and r²SCAN+rVV10, optB88-vdW and RPBE are single points on those structures. optB88-vdW is close kin to rev-vdW-DF2, so their agreement shows little, and RPBE has no dispersion, so it binds large fragments too weakly. A star marks what is adsorbed. Each fragment is alone in its cell on a clean face, where a film that grows is crowded and rough. Energies are electronic, with no zero-point energy unless they say so. The slab is Mo66, with its lowest 30 atoms held, in a cell of 1.11 nm² by 25 Å, with a dipole correction. Its k-mesh is 2×2 shifted for structures and 3×3 for energies, which are extrapolated from a Gaussian smearing of 0.2 eV. Each energy had a search for lower electronic states. rev-vdW-DF2's also tested for a magnet, and the other methods have spin only where it found one. Free molecules and solids were relaxed in rev-vdW-DF2 too, in cells and meshes of their own, and each method has one cutoff for them and the slab. Atoms count as bonded within 1.22 times the sum of their covalent radii plus 0.1 Å, and hollows of different stacking aren't told apart. Wavenumbers are with the slab held still, so by the reduced mass the stretch of a bond to one of its atoms is too low, by up to about half where that atom is much the lighter.", "search": "The learned potential PET-MAD relaxed 112 starts, which were made by docking it at random sites. It then tried 96 changes to the lowest. Another learned potential relaxed 144 more starts. DFT relaxed 4 of the proposed structures. Its state came from none of those searches' starts, but from a second search or a saddle's descent.", "known_errors": ["Against 9 binding energies of H, O and small molecules on Ru, Rh and Ir, derived from measurements, the mean absolute error was 0.33 eV (29% of the mean size) in rev-vdW-DF2, 0.49 (43%) in r²SCAN+rVV10, 0.33 (29%) in optB88-vdW and 0.29 (25%) in RPBE. In rev-vdW-DF2, all of them were too strong. RPBE's error is mostly that of NH₃ and two alkanes, which it binds too weakly or not at all. In rev-vdW-DF2, 7 differences between them of over 0.2 eV (0.61 on average) were 25% off, and 100% had the right sign. So rev-vdW-DF2 missed our pass mark (0.2 eV and 25%, with differences under 50% off and 85% right in sign). Trends between faces are barely tested. No measured case had a halogen, a precursor or a large ligand, or was on Mo or a compound.", "In all 26 whole reactions that were checked against tabulated enthalpies (of metal halides, carbonyls and RuO₄), all four methods put the way from the gaseous precursor to the film too far uphill, by a mean 1.6 to 1.9 eV a molecule (47% to 57% of the mean size). Their spread doesn't show this error, and how it's shared among the steps is unknown.", "A random 75 early fragments were searched again, about three times as hard and from another seed. In rev-vdW-DF2 that found a state over 0.1 eV lower (3% of a mean formation energy) in 6 of them, by at most 0.8 eV. The larger ones among them had had about 50 to 65 starts on PET-MAD, where later ones have 112."], "first_starts_that_became_something_else_on_PET-MAD": {"Mo(CH3)F4* + F*": 43, "Mo(CH3)F3* + 2 F*": 23, "Mo(CH3)F2* + 3 F*": 7, "MoF3* + CH3* + 2 F*": 4, "others": 7}, "formation_energy_eV": {"reaction": "Mo(solid) + CH4(g) + 5 HF(g) → Mo(CH3)F5* + 3 H2(g)", "rev-vdW-DF2": -4.1, "r²SCAN+rVV10": -4.88, "optB88-vdW": -4.57, "RPBE": -2.07, "range": "2.81 eV, 72% of their mean size (0.78 eV without RPBE)", "signs": "agree"}, "in_rev-vdW-DF2": {"bonded": "Mo to 4 Mo; C to 2 Mo; F to 1 Mo (×4)", "bonds_to_the_slab_Å": {"Mo1–Mo(s)": [2.72, 2.74, 2.98, 3.37], "C2–Mo(s)": [2.37, 2.5], "F7–Mo(s)": [2.21], "F8–Mo(s)": [2.09], "F9–Mo(s)": [2.09], "F10–Mo(s)": [2.12]}, "own_bonds_Å": {"Mo1–C2": 2.41, "Mo1–F6": 1.93, "Mo1–F7": 2.06, "Mo1–F8": 2.1, "Mo1–F9": 2.07, "Mo1–F10": 2.09}, "bader_charge_e": -1.82, "bader_charges_e": {"Mo1": 1.8, "C2": -0.47, "F6": -0.61, "F7": -0.67, "F8": -0.68, "F9": -0.67, "F10": -0.66}, "work_function_eV": {"clean": 4.45, "with_it": 5.19}, "d_band_centre_of_the_bonded_atoms_when_clean_eV": -0.19, "largest_move_of_a_slab_atom_Å": 0.18, "wavenumbers_cm-1": "47 64 110 138 158 168 173 203 225 260 275 298 314 324 340 371 377 393 406 423 445 550 616 710 1210 1310 1371 2767 2837 2999", "poses_and_their_eV_above_it_on_the_structures_mesh": [["Mo to 4 Mo; C to 2 Mo; F to 1 Mo (×4)", 0.0], ["Mo to 5 Mo; C to 2 Mo; H to 1 Mo; F to 1 Mo (×4)", 0.28]], "structure_Å": "Mo1 0.00 0.00 1.44; C2 -1.60 -1.68 2.10; H3 -2.70 -1.54 2.06; H4 -1.42 -2.79 2.09; H5 -1.27 -1.32 3.08; F6 0.18 0.30 3.34; F7 0.94 -1.80 1.75; F8 0.14 2.09 1.32; F9 2.02 0.43 1.35; F10 -1.89 0.81 1.80; Mo(s) -0.47 0.32 -1.49; Mo(s) 2.51 0.86 -0.64; Mo(s) -2.36 -0.38 0.10; Mo(s) -0.46 -2.34 0.12; Mo(s) 0.47 2.76 -0.63"}, "doubts": ["Some of these results are doubtful; see the notes after them."], "notes_on_the_results": {"doubts": ["In DFT 2 of its 4 starts didn't stay whole, and the lowest of those became Mo(CH3)F4* + F*, so this minimum may be a high and short-lived one, whose energy is no guide to how strongly the face binds it."]}, "run_times": ["a search for a fragment's poses with the learned potential PET-MAD (76 atoms): 635 s on 16 vCPUs (AMD EPYC).", "relaxations with a learned potential, and not DFT (76 atoms): 43 s on one shared H100.", "rev-vdW-DF2 relaxation of a slab, 5 runs (66 to 76 atoms): 29 to 661 s each on 16 vCPUs (AMD EPYC, Intel Xeon).", "rev-vdW-DF2 single point on a slab, with a search for lower electronic states, 3 runs (66 to 76 atoms): 16 to 363 s each on 16 vCPUs (AMD EPYC).", "r²SCAN+rVV10 single point on a slab, with a search for lower electronic states, 2 runs (66 to 76 atoms): 117 to 177 s each on 16 vCPUs (AMD EPYC).", "optB88-vdW single point on a slab, with a search for lower electronic states, 2 runs (66 to 76 atoms): 36 to 183 s each on 16 vCPUs (AMD EPYC, Intel Xeon).", "RPBE single point on a slab, with a search for lower electronic states, 2 runs (66 to 76 atoms): 34 to 99 s each on 16 vCPUs (AMD EPYC).", "rev-vdW-DF2 force constants of an adsorbate by finite differences in the DFT code, 2 runs (76 atoms): 379 to 563 s each on 16 vCPUs (AMD EPYC)."]}